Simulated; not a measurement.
{"formula": "CuTe", "space_group": "Pmmn", "property": "relaxed structure and ground state", "method": {"name": "vdW-DF3-opt2", "program": "VASP 6.6.1", "in_general": "The crystal is relaxed with density functional theory in VASP, a plane-wave PAW code, using vdW-DF3-opt2, a nonlocal van der Waals functional, with spin. DFT starts from a learned potential's guess (PET-MAD or PET-OMat) where that lies near the starting structure, and from the starting structure too where the guess goes far. A few collinear magnetic orders are tried wherever a moment survives, and the relaxation keeps the starting symmetry unless such an order lowers it. All this is at 0 K, for perfectly ordered crystals, without zero-point energy, spin–orbit coupling or a Hubbard U. VASP gives the energies, forces and stresses, and our own optimiser moves the atoms and the cell, with the stress corrected for the finite cutoff."}, "values": {"volume_Å3_per_atom": 22.51, "density_g_per_cm3": 7.05, "formation_energy_eV_per_atom": -0.043, "band_gap_eV": 0.0, "magnetic_order": "none"}, "structure": {"origin_choice": 2, "cell": {"a": 3.209, "b": 3.992, "c": 7.03}, "sites": [["Cu", "2a", 0.25, 0.25, 0.0398], ["Te", "2b", 0.25, 0.75, 0.2775]], "relaxed_in": "vdW-DF3-opt2", "starting_structure": "a measured one from the Crystallography Open Database", "before_relaxation": {"space_group": "Pmmn", "origin_choice": 2, "cell": {"a": 3.155, "b": 4.092, "c": 6.956}, "sites": [["Cu", "2a", 0.25, 0.25, 0.0473], ["Te", "2b", 0.25, 0.75, 0.2787]]}}, "measured": ["Measured at an unlisted temperature: a = 3.155 Å, b = 4.092 Å and c = 6.956 Å (Pertlik, Mineralogy and Petrology 71, 149, 2001; COD 1526237). The relaxed volume is 0.3% larger. In the measured cell, the relaxed fractional coordinates put every atom within 0.06 Å of its measured place."], "notes_on_the_results": {"notes": ["Relaxed CuTe: space group Pmmn, 4 atoms in the primitive cell, 22.51 Å³ per atom, 7.05 g/cm³", "Neighbours: Cu has 4 Te (2 at 2.60 and 2 at 2.75 Å) and 6 Cu (4 at 2.62 and 2 at 3.21 Å). Te has 4 Cu (2 at 2.60 and 2 at 2.75 Å) and 2 Te at 3.21 Å.", "The strongest bonds, judged by their lengths, form layers, and the shortest contact between those is Te–Te at 4.04 Å.", "Formation energy: −0.043 eV per atom, from fcc Cu (space group Fm-3m) and trigonal Te (space group P3_121).", "Magnetism: no moments. No lower state came from starting with parallel spins.", "Band gap (vdW-DF3-opt2): none, so it is a metal. The density of states at the Fermi level, averaged over about 0.1 eV, is 0.41 per eV per atom."]}, "run_times": {"this_calculation": ["VASP, vdW-DF3-opt2 single point, 3 runs (4 atoms, light settings): from 17 s (252 k-points) to 27 s (252 k-points, spin-polarised) on 16 vCPUs (AMD EPYC), summing to 62 s.", "The learned potential PET-OMat, finite-difference Hessian to precondition DFT's relaxation, 2 runs (4 atoms): 7 to 11 s each on 4 vCPUs (AMD EPYC).", "VASP, vdW-DF3-opt2 relaxation, 2 runs (4 atoms): 95 s (210 k-points, 5 steps) and 2.9 min (1,200 k-points, 3 steps) on 16 vCPUs.", "VASP, vdW-DF3-opt2 single point with band energies (4 atoms, 480 k-points, bands at 236 k-points): 62 s on 16 vCPUs (AMD EPYC).", "Together these used 1.8 vCPU-hours."]}}